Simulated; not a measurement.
{"formula": "ScRh2P2", "space_group": "I4/mmm", "property": "Bader charges", "method": {"name": "r²SCAN, with Bader's analysis of the density", "program": "our DFT code", "known_error": "In our tests on over 100 crystals, our DFT code's and VASP's mean charges of an element differed by 0.01 e in the median, and by about 0.3 e at most, in perchlorates, where our DFT code's match a calculation with all the electrons."}, "notes": ["A Bader charge is not an oxidation state: in a salt it's usually smaller, and in an alloy it also counts how the atoms share the space.", "Our own script averages the atoms' charges, and gives any maximum of the density on a bond between two like atoms of a non-metal or metalloid to those atoms.", "Electrons between the atoms, as in an electride, count as an atom's unless the density has a maximum there."], "values": {"mean_charges_e": {"Sc": 1.65, "Rh": -0.38, "P": -0.45}, "mean_basin_volumes_Å3": {"Sc": 11.0, "Rh": 15.9, "P": 15.1}}, "structure": {"cell": {"a": 3.905, "c": 9.582}, "sites": [["Sc", "2a", 0, 0, 0], ["Rh", "4d", 0, 0.5, 0.25], ["P", "4e", 0, 0, 0.3887]], "relaxed_in": "r²SCAN", "starting_structure": "a calculated one from the Alexandria database"}, "ground_state": {"method": "r²SCAN", "program": "our DFT code", "energy_above_hull_meV_per_atom": 102, "magnetic_order": "none"}, "run_times": {"this_property": ["Our DFT code, r²SCAN single point with Bader charges (5 atoms, 1,200 k-points): 14 s on 4 vCPUs (Intel Xeon)."]}}